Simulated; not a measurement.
{"formula": "Al2O3", "space_group": "R-3c", "property": "point defect", "of": {"defect": "B on Al's site"}, "method": {"name": "HSE06 supercell at one k-point, with the atoms relaxed from where r²SCAN left them after a search in PBEsol, and corrected for its size, with r²SCAN's changes of energy in a larger supercell of 190 atoms", "program": "VASP 6.6.1, with our DFT code for the band gap and the permittivities, and pydefect 0.10.1 for the correction", "known_error": "This sort of defect wasn't checked systematically, but donors' levels deeper than 0.1 eV were 0.3 eV from measured ones on average, and anion vacancies' 0.5 eV; it binds localised holes less deeply than our study in r²SCAN, by up to 2 eV in the widest gaps; those tests had no larger supercell and no relaxation in the hybrid. This method failed a later check on impurities of many sorts, though it would have passed without the cases in Ge. It missed 11 of 52 measured levels, and we allowed at most a fifth. With each missed one put at a band edge, it was off by 17% of the gap on average, and a guess of mid-gap by 24%. That leaves out 54 more, which it hadn't settled or hadn't been run for. Of the 33 in hosts other than Ge it missed 2, and was off by 9%, against that guess's 24%."}, "notes": ["Charges from +4 to −2 were calculated, in a supercell of 80 atoms whose images lie 9.5 Å apart. There, at one mean-value k-point, away from Γ, VASP relaxed 43 defect structures with PBEsol, and then, with r²SCAN, the best at each charge that the defect held. A relaxation stops, often at its first step in the second functional, once it is predicted to gain under 4 meV more in the first or 8 meV in the second, and that gain is counted. One that runs out of steps may have up to 50 meV left. The size correction (after Kumagai and Oba) uses a static permittivity of 9.3 to 11.3 by axis.", "VASP then relaxed the perfect cell and eight of the defect's structures in HSE06, on the same lattice. The perfect cell's atoms hardly moved. The valence-band top is the perfect cell's highest level, moved by r²SCAN's step from its k-point to the true top, and the gap of 8.1 eV is HSE06's by our DFT code.", "An electron that might trap itself beside it wasn't sought. This B has no valence electron left to give once the defect's charge is 0, so at +2 the further holes are on the host's atoms. Only the nearest neighbours are listed, so longer bonds may be left out.", "The remaining notes are on the crystal's structure and ground state.", "The gap in r²SCAN is typically 20 to 30% too narrow, by our tests."], "caution": "Some of these results are doubtful; see the notes after them.", "values": {"host_band_gap_eV": 8.09, "stable_charges": [3, 2, 1, 0, -2], "further_charges_may_be_stable": true, "transition_levels": [{"charges": "+3/+2", "above_valence_band_eV": 0.22, "below_conduction_band_eV": 7.88}, {"charges": "+2/+1", "above_valence_band_eV": 0.32, "below_conduction_band_eV": 7.78}, {"charges": "+1/0", "above_valence_band_eV": 0.96, "below_conduction_band_eV": 7.14}, {"charges": "0/-2", "above_valence_band_eV": 7.0, "below_conduction_band_eV": 1.1}]}, "structure": {"cell": {"a": 4.759, "c": 12.995}, "sites": [["Al", "12c", 0, 0, 0.1481], ["O", "18e", 0.3064, 0, 0.25]], "relaxed_in": "r²SCAN", "starting_structure": "a measured one from the Crystallography Open Database"}, "ground_state": {"method": "r²SCAN", "program": "our DFT code", "energy_above_hull_meV_per_atom": 0, "magnetic_order": "none"}, "notes_on_the_results": {"notes": ["With r²SCAN, VASP also relaxed the states that are stable or nearly so in a larger supercell, of 190 atoms whose images lie 12.7 Å apart, and corrected them likewise. That changed their energies by +0.03 eV at +1, +0.01 eV at 0, −0.06 eV at −1 and −0.06 eV at −2. HSE06 wasn't run in that cell, and its energies at those charges are given the same changes.", "As the Fermi level rises through the gap, the defect's charge goes from +3 to +2, then +1, then 0, then −2. (+3/+2) lies 0.22 eV above the valence-band top and 7.88 eV below the conduction-band bottom. (+2/+1) lies 0.32 eV above the valence-band top and 7.78 eV below the conduction-band bottom. (+1/0) lies 0.96 eV above the valence-band top and 7.14 eV below the conduction-band bottom. (0/−2) lies 7.00 eV above the valence-band top and 1.10 eV below the conduction-band bottom. It takes more than one electron at once, but there the charge −1 lies 0.05 eV higher, so near that a negative U isn't shown.", "Counting from the valence-band top, the study from r²SCAN's energies, in the same gap, has (+1/0) at 1.87 eV; (0/−1) at 7.04 eV; (−1/−2) at 7.17 eV. That study's energy at a charge of +1 isn't plain r²SCAN's, whose self-interaction tends to spread a carrier. The trapped hole's energy is taken from its orbital, as calculated in the same structure without that carrier.", "At a charge of 0, it has 3 O at 1.42 Å, where Al had 6 O at 1.86 to 1.97 Å (of which 3 O are now 2.73 Å away), and lies 0.8 Å off the site. At a charge of +1, with one unpaired electron and 72% of the atoms' spin on one O, it has 3 O at 1.41 Å, where Al had 6 O at 1.86 to 1.97 Å (of which 3 O are now 2.73 to 2.83 Å away), and lies 0.8 Å off the site. At a charge of −2, it has 3 O at 1.59 Å, where Al had 6 O at 1.86 to 1.97 Å (of which 3 O are now 3.20 Å away), and lies 1.4 Å off the site. At a charge of +2, it has 4 O at 1.46 to 1.56 Å, where Al had 6 O at 1.86 to 1.97 Å (of which 2 O are now 2.26 to 2.71 Å away), and lies 0.6 Å off the site, and one O atom has moved 1.2 Å towards the defect's site, and two O have formed a bond of 1.46 Å. At a charge of +3, with one unpaired electron and 87% of the atoms' spin on two O, it has 4 O at 1.44 to 1.49 Å, where Al had 6 O at 1.86 to 1.97 Å (of which 2 O are now 2.38 to 2.57 Å away), and lies 0.7 Å off the site, and one O atom has moved 1.5 Å towards the defect's site, and two O have formed a bond of 1.43 Å.", "The defect's own relaxation in HSE06 gained 0.75 eV at +4, 0.02 eV at +3, 0.03 eV at +2, 0.28 eV at +1, 0.01 eV at 0, 0.01 eV at −1 and 0.00 eV at −2. With self-interaction taken out, the study in r²SCAN traps a hole 1.87 eV from the valence-band top, at a charge of +1. Methods can differ by half an eV or more on such a carrier, even on one structure.", "The following capture's numbers are only for information, and aren't settled, since one of its two states isn't counted as stable. At a charge of −2 the defect can capture a hole from the valence-band top, which frees 6.94 eV. The atoms then move, by 2.1 amu^½ Å in mass-weighted distance, and give 2.19 eV to phonons, so the emission peaks at 4.75 eV. Of that relaxation, 0.37 eV is the correction for the cell's size, mostly for the ions' polarisation beyond it. The motion and its forces are only those within the cell. By the forces that set off that motion, the phonons' mean energy is 94 meV, and so the Huang–Rhys factor is 23. That makes the band 1.06 eV wide at half its height in the cold, and 1.09 eV at 300 K. The two states' parabolas cross 2.6 eV up, which is the classical barrier to capture without light. Any error in HSE06's gap passes into these energies. This capture is at the level (−1/−2), 6.94 eV above the valence-band top and 1.15 eV below the conduction-band bottom. That isn't among the levels above, since the state at a charge of −1 misses being stable by 0.05 eV where it comes nearest. In that state, with one unpaired electron and 64% of the atoms' spin on one B, it has 3 O at 1.51 Å, where Al had 6 O at 1.86 to 1.97 Å (of which 3 O are now 3.05 Å away), and lies 1.2 Å off the site.", "That near the valence-band top, and at so high a charge, (+3/+2) may not lie in the gap at all, given the error of the correction for the cell's size.", "The charge +2 is stable by only 0.05 eV, which is within this method's error, so it may not be stable at all. In the study in r²SCAN, the last hole at a charge of +3 and +2 is bound hardly more deeply, if at all, than one that traps itself in the perfect crystal, which gains 0.81 eV with its self-interaction avoided. So it may belong or pass to the host, and those charges may not be stable. HSE06 often makes so wide a gap too narrow, by a few tenths of an eV or, in the widest, by over 2 eV, so levels may lie further from one edge or both than is given, and one just inside the true gap may be missed.", "The functionals r²SCAN and HSE06 agree that this defect can turn positive (a donor level) or negative (an acceptor level), but not on its charges: in r²SCAN it is stable at a charge of +1, 0, −1 and −2; in HSE06 at +3, +2, +1, 0 and −2. A level counts here however deep it is, and needn't dope the crystal. Further charges may be stable in HSE06. The one level that can be compared is (+1/0): r²SCAN and HSE06 put it 23% and 12% of the way up their gaps, and differ by 11% of the gap. These results aren't independent: the hybrid starts from r²SCAN's structures and spins and tries no other charge, and r²SCAN takes HSE06's band edges. The defect wasn't calculated in DD-RSH-CAM.", "Across a series of dopants on Al's site in this crystal, r²SCAN, HSE06 and DD-RSH-CAM agree on the trend of the levels that all three give as values. Among 5 dopants, 13 pairs of those levels have the same charges and lie at least 5% of the gap apart in some functional, and all three put 13 of these pairs in the same order. That leaves out any level that one of them doesn't settle, on which they may agree less. On whether a dopant can turn positive, negative, both or neither anywhere in the gap, they agree for 6 of the 6 whose stable charges all three give."]}, "run_times": {"this_property": ["Our DFT code, r²SCAN single point (10 atoms, 100 k-points): 6 s on 4 vCPUs (Intel Xeon).", "Our DFT code, HSE06 single point with band energies (10 atoms, 4×4×4 k-mesh, bands at 1 k-point): 9 s on 16 vCPUs (AMD EPYC).", "Our DFT code, r²SCAN single point with band energies (10 atoms, 6×6×6 k-mesh, bands at 4 k-points): 5 s on 4 vCPUs (Intel Xeon).", "Our DFT code, r²SCAN DFPT Γ-point phonons, permittivity and Born charges with their ground state (10 atoms, 100 k-points, further k-points of its own for the field's response): 9 s on 16 vCPUs (AMD EPYC).", "pydefect, finite-size charge corrections, 61 runs: 2 to 4 s each on 4 vCPUs, summing to 2.2 min.", "Its runs, timed or not, include those on the perfect crystal, and the semilocal search for the defect's structures."]}}